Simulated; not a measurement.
{"formula": "Sn4PTe2Se", "space_group": "P2/m", "property": "plasma frequency and Fermi velocity", "method": {"name": "r²SCAN+rVV10", "program": "The DFT code and BoltzTraP2 26.3.1", "known_error": "In our tests on 28 metals, its plasma frequencies missed the measured ones by 13% in the median and were mostly too high, most of all in the magnets Fe and FeSn, at 1.7 and 2.6 times the measured."}, "notes": ["BoltzTraP2 interpolated the bands from 1921 irreducible k-points. The sums over the Fermi surface are at 300 K, without spin–orbit coupling. The plasma frequency is Drude's, unscreened. All electrons are taken to have one mean free path λ, which isn't calculated. Correlations that make electrons heavier are left out."], "structure": {"cell": {"a": 7.396, "b": 4.215, "c": 7.439, "beta": 109.1}, "sites": [["Sn", "2m", 0.2475, 0, 0.7735], ["Sn", "2n", 0.2297, 0.5, 0.2208], ["P", "1a", 0, 0, 0], ["Te", "1f", 0, 0.5, 0.5], ["Te", "1g", 0.5, 0, 0.5], ["Se", "1e", 0.5, 0.5, 0]], "relaxed_in": "r²SCAN+rVV10", "starting_structure": "a calculated one from the Alexandria database"}, "values": {"plasma_frequency_eV": 4.11, "rms_fermi_velocity_1e5_m_per_s": 7.53, "resistivity_times_mean_free_path_1e-16_ohm_m2": 23.7, "lowest_plasma_frequency_eV": 3.73, "highest_plasma_frequency_eV": 4.32, "resistivity_times_mean_free_path_along_best_axis_1e-16_ohm_m2": 21.0, "resistivity_times_mean_free_path_along_worst_axis_1e-16_ohm_m2": 28.9}, "ground_state": {"method": "r²SCAN+rVV10", "program": "dft", "energy_above_hull_meV_per_atom": 63, "magnetic_order": "none"}, "notes_on_the_results": {"notes": ["The plasma frequency is 4.32 eV along b, 4.26 at 3° from [101] and 3.73 at 2° from [10−1], with a root mean square of 4.11. On their own k-mesh, these sums have 0.31 states per eV and atom at the Fermi level.", "The resistivity times λ is 21.0 × 10⁻¹⁶ Ω m² along b, 22.5 along [101] and 28.9 along [10−1], with a harmonic mean of 23.7."]}, "run_times": {"this_property": ["r²SCAN+rVV10 single point with band energies, 7 runs (8 atoms, 224 k-points): from 8 s (bands at 320 k-points) to 35 s (bands at 708 k-points) on 16 vCPUs, summing to 2.1 min.", "BoltzTraP2, band interpolation and Boltzmann transport, 4 runs (8 atoms, 3 bands): from 4 s (100 irreducible k-points) to 11 s (1,921 irreducible k-points) on 4 vCPUs (AMD EPYC), summing to 24 s.", "Together these used 35 vCPU-minutes."]}}